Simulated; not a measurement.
{"formula": "Cu6SnWS8", "space_group": "F-43m", "property": "point defect", "of": {"defect": "W vacancy"}, "method": {"name": "DD-RSH-CAM supercell at one k-point, with the atoms held where r²SCAN left them after a search in PBEsol, and corrected for its size", "program": "VASP 6.6.1, with our DFT code for the band gap and the permittivities, and pydefect 0.10.1 for the correction", "known_error": "This sort of defect wasn't checked systematically, but donors' levels deeper than 0.1 eV were 0.4 eV from measured ones on average, and anion vacancies' 0.2 eV."}, "notes": ["The remaining notes are on the crystal's structure and ground state.", "r²SCAN puts Cu's and Ag's filled d levels too high, so such a compound's gap is typically 0.6 to 1.1 eV too narrow, and can close."], "caution": "Some of these results are doubtful; see the notes after them.", "structure": {"cell": {"a": 10.808}, "sites": [["Cu", "24f", 0.2515, 0, 0], ["Sn", "4c", 0.25, 0.25, 0.25], ["W", "4a", 0, 0, 0], ["S", "16e", 0.3803, 0.3803, 0.3803], ["S", "16e", 0.8795, 0.8795, 0.8795]], "relaxed_in": "r²SCAN", "starting_structure": "a calculated one from the Materials Cloud three-dimensional crystals database, as copied in the data set Massive Atomic Diversity"}, "values": {"host_band_gap_eV": 2.18, "stable_charges": null, "transition_levels": null}, "ground_state": {"method": "r²SCAN", "program": "our DFT code", "energy_above_hull_meV_per_atom": 0, "magnetic_order": "none"}, "notes_on_the_results": {"notes": ["Charges from +4 to −6 were calculated, in a supercell of 64 atoms whose images lie 10.8 Å apart. There, at one mean-value k-point, away from Γ, VASP relaxed 56 defect structures with PBEsol, and then, with r²SCAN, the best at each charge that the defect held. A relaxation stops, often at its first step in the second functional, once it is predicted to gain under 4 meV more in the first or 8 meV in the second, and that gain is counted. One that runs out of steps may have up to 50 meV left. The size correction (after Kumagai and Oba) uses a static permittivity of 8.4.", "VASP then ran DD-RSH-CAM on five of the defect's structures and on the perfect cell, with the atoms held. Those are the states that were stable in r²SCAN or might become so, and the hybrid hasn't tested any other charge. The valence-band top is the perfect cell's highest level, moved by r²SCAN's step from its k-point to the true top, and the gap of 2.2 eV is DD-RSH-CAM's by our DFT code. These values leave out spin–orbit coupling, which narrows the ground state's gap by 0.03 eV. DD-RSH-CAM's share of exact exchange falls from 100% at short range to 14% at long range, which is the inverse of the crystal's electronic permittivity, and is half way between at 0.4 Å. Where a band edge is made of d levels whose shell isn't full, DD-RSH-CAM's gap can be far too wide: by 1 to 3 eV in the monoxides from MnO to NiO (Liu et al., 2020, J. Phys.: Condens. Matter 32, 015502). In our tests it is 0.7 eV too wide in TiO₂, whose shell is empty, and in LiCoO₂, whose cobalt has no moment, it is 6.5 eV where HSE06 gives 4.2. In our tests DD-RSH-CAM gives Cu₂O its measured gap, but makes those of CuCl, CuBr and CuI 0.5 to 0.8 eV too wide.", "A charge of +1 isn't counted, since its last carriers are probably the band's own, which only so small a cell holds near the defect.", "As the Fermi level rises through the gap, the defect's charge seems to go from +1 to −1. (+1/−1) isn't settled: at a charge of 0, a further hole may well be held like the one before it, but this method can't show by how much. Whatever that state's energy, the charges +1 and −1 cross 1.07 eV above the valence-band top and 1.11 eV below the conduction-band bottom, so the acceptor level is at least that deep. The charge of +1 may not be stable at all, since the state at a charge of 0 may lie lower.", "Counting from the valence-band top, the study from r²SCAN's energies, in HSE06's gap of 1.6 eV, has (0/−1) at 1.04 eV. That puts (0/−1) 0.56 eV below HSE06's conduction-band bottom.", "At a charge of −1, with one unpaired electron and 93% of the atoms' spin on five Cu, its 4 nearest S (at first 2.26 Å away) move about 0.05 Å inwards, and its 6 nearest Cu (at first 2.72 Å away) move about 0.2 Å inwards. At a charge of +1, with one unpaired electron and 87% of the atoms' spin on six Cu, its 4 nearest S (at first 2.26 Å away) move about 0.1 Å inwards, and its 6 nearest Cu (at first 2.72 Å away) move about 0.2 Å inwards.", "At a charge of −1, DD-RSH-CAM leaves a force of 1.8 eV/Å, net of any in the perfect cell, on an atom, so that state might gain up to some tenths of an eV by relaxing.", "At a charge of −4 or above, the vacancy's holes can bond the anions around it in many ways. So further starting structures brought those anions together, or moved one towards the empty site. The most promising new structures, if any, were also relaxed in r²SCAN, and count where it finds them clearly lower. A still lower one isn't ruled out. At a charge of +1 and −1 the host's own atoms have taken moments in the hybrid, which the runs without spin lack. That can make it far too stable, so these levels and energies can't be trusted.", "These further numbers aren't settled. By DD-RSH-CAM's own states, at +1, 0, −1, −2 and −3, (0/−1) lies 2.28 eV inside the valence band. A level so far inside a band says little of the defect, since one of its two states is then far from the lowest at its charge.", "The remaining notes are on the crystal's structure and ground state.", "Learned potentials relaxed some other structures of this formula and put them higher, and DFT didn't calculate them, so one may still be lower."]}, "run_times": {"this_property": ["Our DFT code, r²SCAN DFPT permittivity and Born charges with their ground state (16 atoms, 5×5×5 k-mesh, further k-points of its own for the field's response): 37 s on 16 vCPUs (AMD EPYC).", "Our DFT code, RPA@r²SCAN dielectric matrix at one q-point with its ground state (16 atoms, 1 k-point, 1,317 empty bands, 150 eV screening cutoff): 26 s on 16 vCPUs (AMD EPYC).", "Our DFT code, DD-RSH-CAM single point (16 atoms, 4×4×4 k-mesh): 72 s on 16 vCPUs (AMD EPYC).", "Our DFT code, r²SCAN single point (16 atoms, 3×3×3 k-mesh): 11 s on 4 vCPUs (AMD EPYC).", "Our DFT code, HSE06 single point (16 atoms, 4×4×4 k-mesh): 38 s on 16 vCPUs (AMD EPYC).", "Our DFT code, r²SCAN single point with band energies (16 atoms, 4×4×4 k-mesh, bands at 4 k-points): 13 s on 4 vCPUs (AMD EPYC).", "Our DFT code, r²SCAN DFPT Γ-point phonons, permittivity and Born charges with their ground state (16 atoms, 5×5×5 k-mesh, further k-points of its own for the field's response): 98 s on 16 vCPUs (AMD EPYC).", "pydefect, finite-size charge corrections, 72 runs: 2 to 6 s each on 4 vCPUs, summing to 3.2 min.", "Its runs, timed or not, include those on the perfect crystal, and the semilocal search for the defect's structures."]}}